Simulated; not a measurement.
{"formula": "La2MoO5", "space_group": "I4/m", "property": "surface energy and band edges", "of": {"face": "(1 0 1)", "termination": "O, with LaO at 0.49 Å beneath it as cut"}, "method": {"name": "r²SCAN+U (U = 2.7 eV on Mo) on a slab, with HSE06 for the band edges that are marked so", "program": "dft", "known_error": "Magnets with a gap are untested, and on ten faces of other crystals ionisation energies were on average 0.8 eV too low in r²SCAN and 0.4 eV off in HSE06, and up to 1.7 and 1.1 too low. No slab in those tests had a U."}, "notes": ["The slab was started in the crystal's magnetic order, and no other was tried at the face.", "The moments are sizes, for each element's outermost atoms, however deep those lie. Each is within a sphere whose radius is about 0.4 of its atom's shortest bond, so a change in that bond at the face changes the value by that alone.", "The cut breaks 12.4 La–O (2.42 to 2.55 Å) and 2.1 Mo–Mo (2.46 Å) bonds per nm², for the two new faces together.", "With a U, the d or f electrons at a face may have several states, and no other was sought.", "The slab is bare and stoichiometric. A learned potential (PET-OMat) chose its cut and starting positions, from which r²SCAN+U relaxed it, with its middle held. A reconstruction may have been missed.", "The remaining notes are on the crystal's structure and ground state.", "The gap in r²SCAN+U may be too narrow, but a U on Mo or W can also open a gap in a crystal that is really a metal.", "r²SCAN+U can choose the wrong magnetic order, or give one to a crystal that really has none.", "A U can give moments to a compound with one d electron that really has none, as it does the metal SrVO₃, and VO₂, whose ions really pair."], "caution": "Some of these results are doubtful; see the notes after them.", "values": {"surface_energy_J_per_m2": 0.73, "ionisation_energy_eV": 4.7, "electron_affinity_eV": 3.3, "ionisation_energy_hse06_eV": 4.77, "electron_affinity_hse06_eV": 3.13, "gap_at_face_eV": 1.4, "tensile_surface_stress_averaged_over_directions_N_per_m": 0.0, "outer_atoms_move_out_from_slab_middle_A": {"O": -0.08}, "moment_within_spheres_of_topmost_atoms_μB": {"Mo": 0.0}, "their_moment_within_spheres_in_the_crystal_μB": {"Mo": 0.38}}, "structure": {"cell": {"a": 8.944, "c": 6.094}, "sites": [["La", "8h", 0.109, 0.321, 0], ["Mo", "4e", 0, 0, 0.2985], ["O", "4d", 0, 0.5, 0.25], ["O", "16i", 0.0936, 0.8122, 0.2342]], "relaxed_in": "r²SCAN+U (U = 2.7 eV on Mo)", "starting_structure": "a calculated one from the Open Quantum Materials Database", "slab": {"atoms": 96, "thickness_A": 30.2, "surface_cell": {"a": 7.02, "b": 7.02, "gamma": 100.9}}}, "ground_state": {"method": "r²SCAN+U", "program": "dft", "energy_above_hull_meV_per_atom": 97, "magnetic_order": "antiferromagnetic"}, "notes_on_the_results": {"notes": ["Those differ slightly, which adds to the error of any difference between the runs, and can by itself fail a check.", "Another cut of this face gives 0.79 J/m².", "The remaining notes are on the crystal's structure and ground state.", "A U works against bonds between atoms of Mo or W, and favours moments in their place: in our tests with r²SCAN, it removed the pairs of MoO₂'s measured structure, and took the real La₂Mo₂O₇ from 9 to 67 meV per atom above the hull. This crystal has such bonds, so its energy above the hull is probably too high. Here such atoms have moments and lie near enough to bond, so those moments, the structure and any gap may be false."]}, "run_times": {"this_property": ["The learned potential PET-OMat, first guess at the structure, which DFT may not use (32 atoms): 9 s on 4 vCPUs (AMD EPYC).", "The learned potential PET-OMat, screening and relaxations of candidate slabs, 5 runs: from 9 s (at most 96 atoms) to 8.1 min (at most 200 atoms, 5 faces) on 16 vCPUs (AMD EPYC), summing to 21 min.", "r²SCAN+U relaxation in a fixed cell, 8 runs (spin-polarised, cell with vacuum): from 2.2 min (64 atoms, 6 k-points, 10 steps) to 5.7 min (96 atoms, 9 k-points, 9 steps) on 16 vCPUs (AMD EPYC), summing to 31 min.", "r²SCAN+U single point, 15 runs (spin-polarised): from 13 s (32 atoms, 3×3×3 k-mesh) to 4.4 min (96 atoms, 12 k-points, cell with vacuum) on 16 vCPUs (AMD EPYC), summing to 21 min.", "r²SCAN+U single point with band energies, 5 runs (spin-polarised): from 14 s (32 atoms, 18 k-points, bands at 1 k-point) to 9.9 min (96 atoms, 12 k-points, bands at 17 k-points, cell with vacuum) on 16 vCPUs (AMD EPYC), summing to 25 min.", "HSE06 single point with band energies (32 atoms, 18 k-points, bands at 6 k-points, spin-polarised): 98 s on 16 vCPUs (AMD EPYC).", "PBEsol+U single point (32 atoms, 6 k-points, spin-polarised): 15 s on 4 vCPUs (AMD EPYC).", "HSE06 single point (32 atoms, 18 k-points, spin-polarised): 13 min on 16 vCPUs (AMD EPYC).", "HSE06 single point, 4 runs (64 atoms, spin-polarised, cell with vacuum): from 3.4 min (4 k-points) to 10 min (6 k-points) on 16 vCPUs (AMD EPYC), summing to 21 min.", "r²SCAN+U relaxation in a fixed cell (64 atoms, 6 k-points, spin-polarised, cell with vacuum, 9 steps): 42 min on 16 vCPUs (AMD EPYC).", "r²SCAN+U relaxation in a fixed cell, with its SCF unconverged (192 atoms, 2 k-points, spin-polarised, cell with vacuum): 42 min on 32 vCPUs (Intel Xeon).", "r²SCAN+U relaxation in a fixed cell, out of memory, 2 runs (192 atoms, 2 k-points, spin-polarised, cell with vacuum): 40 to 57 s each on 32 vCPUs (AMD EPYC).", "Together these used 70 vCPU-hours.", "These runs were for 5 cuts of its faces together."]}}